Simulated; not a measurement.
{"formula": "Y2MoRu3", "space_group": "R-3m", "property": "Mössbauer parameters", "of": {"nucleus": "99Ru"}, "method": {"name": "r²SCAN", "program": "dft", "known_error": "In our tests its isomer shifts missed 11 measured ones by 0.06 mm/s on average, of a range of 1.9."}, "notes": ["The parameters are for atoms at rest. Velocities are for the γ ray of 89.4 keV. The coupling is eQVzz, for the excited level's tabulated quadrupole moment Q of +231 mb (Stone, IAEA, INDC(NDS)-0833, 2021).", "The hyperfine field rests on the calculated magnetic order, leaves out its orbital and dipolar parts, which can be as large, and isn't given as a value. In our tests on two oxides, with parallel spins, it was 0.9 and 2.9 times the measured one.", "The isomer shift is against Ru metal, from the density at the nucleus by a straight line that is fitted to the measured shifts of 11 sites. Four of those are complex ions, which we calculated in salts of our own choice. We haven't compared this nucleus's calculated couplings with measured ones.", "The gradients are those of the magnetic state, whose order, uneven filling of the orbitals or slight distortion can give a site a gradient or an asymmetry that the structure's symmetry forbids."], "caution": "The crystal's structure or ground state is in some doubt; see the notes after the results.", "values": {"sites": {"Ru": {"isomer_shift_mm_per_s": 0.1, "quadrupole_coupling_mm_per_s": 0.4, "Vzz_1e21_V_per_m2": 5.18, "asymmetry": 0.16, "Vzz_axis": "at 24° to its shortest bond (to Mo)", "contact_hyperfine_field_T": null}}}, "structure": {"cell": {"a": 5.607, "c": 12.022}, "sites": [["Y", "6c", 0, 0, 0.3718], ["Mo", "3a", 0, 0, 0], ["Ru", "9d", 0.5, 0, 0.5]], "relaxed_in": "r²SCAN", "starting_structure": "a calculated one from the Alexandria database"}, "ground_state": {"method": "r²SCAN", "program": "dft", "energy_above_hull_meV_per_atom": 0, "magnetic_order": "ferromagnetic", "kind_of_order_is_decided_in_this_method": false}, "notes_on_the_results": {"notes": ["At Ru the calculation gives a contact hyperfine field of −6.5 T, counted as positive along the crystal's net spin moment.", "By Löwdin's projections, Ru's d orbitals hold 7.34 electrons, and dxy + dx²−y² − (dxz + dyz)/2 − dz² is −0.06, with z along the axis of Vzz. These counts move charge from anions to cations, so they compare only between sites with like neighbours, and to about 0.03 electron. A positive imbalance makes Vzz more positive, but uneven p orbitals, which aren't counted, often outweigh it.", "The remaining notes are on the crystal's structure and ground state.", "The magnetic order is undecided, since the lowest states are too close to rank with confidence. DFT often gives a metal weak moments that the real one lacks, so this one's may not be real.", "The ground state leaves out spin–orbit coupling, which is strong on Ru, and can change or remove the moments, and with them the order and any gap."]}, "run_times": {"this_property": ["r²SCAN single point with electric field gradients, 2 runs (6 atoms, spin-polarised): 28 s (13×13×13 k-mesh) and 56 s (16×16×16 k-mesh) on 16 vCPUs (AMD EPYC).", "r²SCAN single point (6 atoms, 10×10×10 k-mesh, spin-polarised): 56 s on 4 vCPUs (AMD EPYC).", "Together these used 26 vCPU-minutes."]}}